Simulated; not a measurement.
{"formula": "Li2BaCd2Ge2", "space_group": "R-3m", "property": "Seebeck coefficient against doping and temperature", "of": {"carriers": "holes"}, "method": {"name": "Boltzmann equation at a constant relaxation time, on r²SCAN's bands with spin–orbit coupling", "program": "The DFT code and BoltzTraP2 26.3.1", "known_error": "In our tests on six undoped semimetals at 300 K, it had the wrong sign in four, and missed the measured coefficients by 9 to 177 μV/K. In later tests with the DFT code on ScAs and WSi₂, whose bands overlap by over 1 eV, it had the right signs, and missed their small coefficients by up to 7 μV/K. Our only test on a doped crystal whose bands overlap by over 0.1 eV in r²SCAN was Cu₃SbSe₄, which is really a semiconductor, and there it missed measured coefficients by up to 340 μV/K. Our checks add no k-points between the lines that a note describes, so a value can occasionally be off by several times what they show, above all where many bands cross near an edge, as in a supercell."}, "notes": ["Each mass is that of one parabolic band with as many holes and the same conductivity or Seebeck coefficient. Those are of the holes alone, and count the undoped crystal's own among them.", "The values without an axis are for grains of all orientations side by side.", "While one sign of carrier conducts, the coefficient depends on how the relaxation time changes with energy, and not on its length. The second set of values has scattering in proportion to the density of states, which in doped crystals missed measurements by more, nearly always falling short, and sometimes had the wrong sign. Among undoped semimetals it had the measured sign in CoSi, NbP, NbAs, TaAs and ScAs, but on r²SCAN's bands not in Fe₂VAl.", "Doping only moves the Fermi level in the static crystal's bands, which is crude at 10²¹ per cm³. Phonon drag and polarons are left out, and whether the crystal can be so doped or so heated isn't calculated."], "caution": "Some of these results are doubtful; see the notes after them.", "values": {"net_doping_per_cm3": [1e+18, 1e+19, 1e+20, 1e+21], "seebeck_coefficient_microvolt_per_K": {"300 K": [-9, -9, -9, -8], "600 K": [-14, -14, -14, -7], "900 K": [-14, -14, -13, -4]}, "seebeck_coefficient_with_scattering_by_density_of_states_microvolt_per_K": {"300 K": [-21, -21, -21, 6], "600 K": [-23, -23, -21, 8], "900 K": [-20, -20, -18, 4]}, "seebeck_coefficient_by_axis_microvolt_per_K": {"a": {"300 K": [-2, -2, -2, 1], "600 K": [-2, -2, -1, 7], "900 K": [3, 3, 4, 12]}, "c": {"300 K": [-32, -32, -34, -63], "600 K": [-60, -60, -63, -92], "900 K": [-77, -78, -80, -103]}}, "conductivity_over_relaxation_time_1e18_per_ohm_m_s": {"300 K": [140, 140, 140, 130], "600 K": [150, 140, 140, 130], "900 K": [150, 150, 150, 140]}, "conductivity_over_relaxation_time_by_axis_1e18_per_ohm_m_s": {"a": {"300 K": [170, 170, 170, 170], "600 K": [170, 170, 170, 170], "900 K": [180, 180, 180, 180]}, "c": {"300 K": [91, 91, 88, 52], "600 K": [91, 91, 87, 54], "900 K": [92, 92, 88, 58]}}, "undoped_seebeck_coefficient_microvolt_per_K": {"300 K": -9, "600 K": -14, "900 K": -14}, "undoped_seebeck_coefficient_with_scattering_by_density_of_states_microvolt_per_K": {"300 K": -21, "600 K": -23, "900 K": -20}, "undoped_seebeck_coefficient_by_axis_microvolt_per_K": {"a": {"300 K": -2, "600 K": -2, "900 K": 3}, "c": {"300 K": -32, "600 K": -60, "900 K": -77}}, "undoped_conductivity_over_relaxation_time_1e18_per_ohm_m_s": {"300 K": 140, "600 K": 150, "900 K": 150}, "undoped_conductivity_over_relaxation_time_by_axis_1e18_per_ohm_m_s": {"a": {"300 K": 170, "600 K": 170, "900 K": 180}, "c": {"300 K": 91, "600 K": 91, "900 K": 92}}, "undoped_carriers_of_each_sign_per_cm3": {"300 K": 9.7e+20, "600 K": 1e+21, "900 K": 1.1e+21}, "fermi_level_below_the_valence_band_top_eV": {"300 K": [0.59, 0.59, 0.6, 0.68], "600 K": [0.59, 0.59, 0.6, 0.68], "900 K": [0.58, 0.59, 0.59, 0.69]}, "conductivity_mass_in_electron_masses": {"300 K": [0.37, 0.37, 0.37, 0.41], "600 K": [0.37, 0.37, 0.38, 0.42], "900 K": [0.38, 0.38, 0.39, 0.44]}, "seebeck_mass_in_electron_masses": {"300 K": [0.62, 0.62, 0.65, 0.82], "600 K": [0.6, 0.61, 0.62, 0.78], "900 K": [0.63, 0.63, 0.64, 0.74]}, "overlap_of_these_bands_eV": 0.8}, "structure": {"cell": {"a": 4.6, "c": 26.249}, "sites": [["Li", "6c", 0, 0, 0.1429], ["Ba", "3a", 0, 0, 0], ["Cd", "6c", 0, 0, 0.4378], ["Ge", "6c", 0, 0, 0.2474]], "relaxed_in": "r²SCAN", "starting_structure": "a calculated one from the Open Quantum Materials Database"}, "ground_state": {"method": "r²SCAN", "program": "dft", "energy_above_hull_meV_per_atom": 0, "magnetic_order": "none"}, "notes_on_the_results": {"notes": ["The undoped crystal's own electrons and holes change the coefficient by 10 μV/K or more up to 10²¹ per cm³ at 300 K, up to 10²¹ at 600 K and up to 10²¹ at 900 K, and the second set's often at heavier doping and lower temperature too. Those values, of which some even have their sign reversed, hang on the overlap, and on giving electrons and holes the same relaxation time. r²SCAN can close a real gap. HSE06 gives these bands no gap.", "The bands have an overlap of 0.80 eV, against an overlap of 0.73 eV without spin–orbit coupling. A narrow gap or an overlap can change much with the method, and these results with it.", "Within 0.3 eV of their top, the valence bands have maxima at the zone-boundary point k = (0, 0, 1.5) (one valley) and at the zone-boundary point k = (0, 0, 1.5) (one valley, 0.14 eV lower). Here k is in the reciprocal axes of the conventional cell. Valleys with a barrier of under 15 meV between them count as one. Where two bands cross, the interpolation can make the crossing look like a valley.", "The sums count the calculated bands' states within 1.2 eV of the band edges, with BoltzTraP2's limit on the Fermi function's argument (fd._FD_XMAX) set to 60. For the second set, our script finds the mean squared velocity at each energy in bins of 0.005 meV, on up to eight randomly shifted k-meshes.", "BoltzTraP2 interpolated the bands from 1,397 k-points that symmetry leaves distinct, and misses further points in and around the overlap by about 1 meV. The crystal's lattice planes lie up to 8.7 Å apart, so each k-point near a band edge was put on a line of 16 across the zone, at right angles to those planes. As a check, the sums were repeated with lines of half as many, and with a Fourier series that is smoother from one line to the next, and on a coarser mesh of the interpolated bands, each time with other random shifts. That changes the given tables of Seebeck coefficients and conductivities by 1% or less, with a coefficient's size taken as at least 86 μV/K and at most 500.", "If the real crystal has a gap, even HSE06 may leave it too narrow or closed, since the structure was relaxed without one, which can move the bonds that set it.", "The undoped values hang on the overlap, and the coefficient above all on the assumption that electrons and holes have the same relaxation time.", "No doping that was calculated gives the coefficient the carriers' own sign, so they have no power factor."]}, "run_times": {"this_property": ["r²SCAN+SOC single point with band energies, 4 runs (7 atoms, 392 k-points): from 14 s (bands at 35 k-points) to 49 s (bands at 256 k-points) on 16 vCPUs, summing to 96 s.", "r²SCAN+SOC single point with band energies, 3 runs (7 atoms, 392 k-points): from 1.9 min to 2.5 min (both of those: bands at 230 k-points) on 4 vCPUs (Intel Xeon), summing to 6.5 min.", "BoltzTraP2, band interpolation and Boltzmann transport, 4 runs (7 atoms, 8 bands): from 38 s to 91 s (both of those: 1,397 irreducible k-points) on 4 vCPUs (AMD EPYC), summing to 4.6 min.", "BoltzTraP2, band interpolation and search for valleys (7 atoms, 8 bands, 714 irreducible k-points): 25 s on 4 vCPUs (AMD EPYC).", "Together these used 72 vCPU-minutes."]}}